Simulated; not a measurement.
{"formula": "La4PtO7", "space_group": "C2/m", "property": "band gap under pressure", "method": {"name": "r²SCAN, from cells of slightly less and more volume with the shape and atoms relaxed, at 0 K", "program": "dft", "known_error": "In our tests of r²SCAN on nine mostly stiff crystals without moments, the gap's dE/d ln V was on average 1.0 eV from the measured one and its dE/dP 7 meV per GPa, though a soft crystal's error per GPa can be many times that."}, "notes": ["The slopes leave out spin–orbit coupling, which can change them."], "caution": "The crystal's structure or ground state is in some doubt; see the notes after the results.", "values": {"gap_slope_with_pressure_meV_per_GPa": 14.9, "gap_slope_with_log_volume_eV": -1.78, "least_direct_gap_slope_with_log_volume_eV": -3.11, "hydrostatic_bulk_modulus_GPa": 119}, "structure": {"cell": {"a": 13.441, "b": 4.053, "c": 9.372, "beta": 132.99}, "sites": [["La", "4i", 0.2497, 0, 0.8395], ["La", "4i", 0.4159, 0, 0.6142], ["Pt", "2a", 0, 0, 0], ["O", "2b", 0, 0.5, 0], ["O", "4i", 0.0893, 0, 0.891], ["O", "4i", 0.2022, 0, 0.5525], ["O", "4i", 0.3693, 0, 0.3067]], "relaxed_in": "r²SCAN", "starting_structure": "a calculated one, made by putting other elements into a structure from the Materials Project or the Crystallography Open Database and relaxing it with the learned potential PET-OMat"}, "ground_state": {"method": "r²SCAN", "program": "dft", "energy_above_hull_meV_per_atom": 14, "band_gap_eV": 0.73, "band_gap_with_spin_orbit_eV": 0.66, "magnetic_order": "none"}, "notes_on_the_results": {"notes": ["With 2% less and more volume (steps of 0.02 in ln V), and the shape and atoms relaxed, the pressure changes by +2.51 and −2.26 GPa, which is a bulk modulus of 119 GPa. Each 1% of volume changes a by 0.14%, b by 0.21% and c by 0.48%, and the angles too.", "The r²SCAN gap changes by +35 meV when squeezed and by −36 meV when stretched, so dE/d ln V is −1.78 eV and dE/dP is 14.9 meV per GPa.", "The least direct gap changes by +62 meV when squeezed and by −62 meV when stretched, so its dE/d ln V is −3.11 eV and its dE/dP is 26.1 meV per GPa.", "The remaining notes are on the crystal's structure and ground state.", "The crystal lies 14 meV per atom above another structure of this formula, one built by analogy in space group P-1.", "In our tests on compounds of Rh, Ir, Pd, Pt or Au with oxygen or a halogen, so narrow a gap in r²SCAN was typically 45 to 65% narrower than HSE06's, which may itself be too wide."]}, "run_times": {"this_property": ["r²SCAN relaxation in a fixed cell, 7 runs (12 atoms, 192 k-points): from 12 s (3 steps) to 21 s (5 steps) on 16 vCPUs (AMD EPYC), summing to 1.9 min.", "r²SCAN single point with band energies, 3 runs (12 atoms, 144 k-points): from 8 s (bands at 66 k-points) to 9 s (bands at 65 k-points) on 16 vCPUs (AMD EPYC), summing to 26 s.", "Together these used 38 vCPU-minutes."]}}